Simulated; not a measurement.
{"formula": "NdMgNi4H4", "space_group": "Pmn2_1", "property": "magnetic moments under pressure", "method": {"name": "r²SCAN, from cells of slightly less and more volume with the shape and atoms relaxed, at 0 K", "program": "our DFT code", "known_error": "In our tests of r²SCAN on three strongly magnetic metals, the net moment's fall with pressure was within 12% of the measured one in two of them, but three times too small in YFe₂, and in 29 crystals whose d ln m/d ln V was 1 or more, another meta-GGA found no magnetic order in half, and typically differed by a factor of two in the rest; none of those tests used our PAW files with 4f in the core."}, "notes": ["The remaining notes are on the crystal's structure and ground state.", "Nd is calculated as trivalent, with its 4f electrons held in the core, so their moment and levels are left out. Its PAW file is pslibrary's, regenerated with an added f projector that was set by agreement with VASP."], "caution": "The crystal's structure or ground state is in some doubt; see the notes after the results.", "structure": {"cell": {"a": 5.046, "b": 5.436, "c": 7.318}, "sites": [["Nd", "2a", 0, 0.2038, 0], ["Mg", "2a", 0, 0.6857, 0.2218], ["Ni", "2a", 0, 0.053, 0.62], ["Ni", "2a", 0, 0.5072, 0.6022], ["Ni", "4b", 0.2426, 0.2725, 0.379], ["H", "2a", 0, 0.5664, 0.8213], ["H", "2a", 0, 0.7796, 0.5093], ["H", "4b", 0.2517, 0.0132, 0.2553]], "relaxed_in": "r²SCAN", "starting_structure": "a calculated one from the Materials Project"}, "values": {"log_moment_slope_with_log_volume": 2.3, "hydrostatic_bulk_modulus_GPa": 118}, "ground_state": {"method": "r²SCAN", "program": "our DFT code", "energy_above_hull_meV_per_atom": 78, "magnetic_order_without_4f_moments": "antiferromagnetic"}, "notes_on_the_results": {"notes": ["With 2% less and more volume (steps of 0.02 in ln V), and the shape and atoms relaxed, in the same magnetic order, the pressure changes by +2.47 and −2.27 GPa, which is a bulk modulus of 118 GPa. Each 1% of volume changes a by 0.32%, b by 0.35% and c by 0.33%.", "The integral of the spin density's size, which is 0.15 μB per atom, changes by −4.55% when squeezed and by +4.66% when stretched, so d ln m/d ln V is 2.30.", "The remaining notes are on the crystal's structure and ground state.", "DFT often gives a metal weak moments, outside its 4f shells, that the real one lacks, so this one's may not be real. In the real crystal, ordered 4f spins can induce such weak moments, and set their order."]}, "run_times": {"this_property": ["Our DFT code, r²SCAN relaxation in a fixed cell, 8 runs (40 atoms, 210 k-points, spin-polarised): from 67 s (1 step) to 2.7 min (4 steps) on 16 vCPUs (AMD EPYC), summing to 18 min."]}}